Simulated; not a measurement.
{"formula": "Sr2CaRhO6", "space_group": "Fm-3m", "property": "magnetic ordering temperature, exchange couplings and magnons", "method": {"name": "r²SCAN linear response, with a classical Monte Carlo", "program": "The DFT code and UppASD 6.0.2", "known_error": "On insulators it came within a fifth of the measured ordering temperature for 10 of 16 in our first test, but within a quarter for only 3 of 11 in a second, where it gave 0.5 to 5 times the measured one."}, "notes": ["These values belong to the calculated collinear order, which may well not be the real one, and another order would have others.", "The spins are turned slightly, with all the electrons free to relax, and the energy is mapped on E = −Σ J e·e over pairs of unit vectors, so a positive J favours parallel spins.", "The response is on a k-mesh of 108 points, with 212 empty bands and a smearing of 0.05 eV.", "The model leaves out anisotropy, which can hold a collinear order against a small gain.", "The Curie–Weiss temperature is much rougher than an ordering temperature, and can have the wrong sign where couplings compete.", "A coupling's neighbours are the number of such pairs that an atom of its first site has, on average.", "With the same couplings, quantum spins S would have mean-field and Curie–Weiss temperatures (S + 1)/S times as large as these classical ones.", "The remaining notes are on the crystal's structure and ground state.", "r²SCAN can choose the wrong magnetic order, or give one to a crystal that really has none."], "caution": "Some of these results are doubtful; see the notes after them.", "structure": {"cell": {"a": 8.198}, "sites": [["Sr", "8c", 0.25, 0.25, 0.25], ["Ca", "4a", 0, 0, 0], ["Rh", "4b", 0.5, 0.5, 0.5], ["O", "24e", 0.268, 0, 0]], "relaxed_in": "r²SCAN", "starting_structure": "a calculated one from the Alexandria database"}, "values": {"neel_temperature_K": null, "mean_field_temperature_K": null, "curie_weiss_temperature_K": -334, "model_keeps_the_order": false, "magnon_bandwidth_meV": null, "mean_spins_with_what_they_induce_μB": {"Rh": 2.82}, "chief_couplings": [{"pair": "Rh–Rh", "distance_Å": 5.8, "neighbours": 4, "spins": "parallel", "J_meV": -13.1}, {"pair": "Rh–Rh", "distance_Å": 5.8, "neighbours": 8, "spins": "opposed", "J_meV": -5.6}, {"pair": "Rh–Rh", "distance_Å": 8.2, "neighbours": 4, "spins": "parallel", "J_meV": 2.5}, {"pair": "Rh–Rh", "distance_Å": 8.2, "neighbours": 2, "spins": "parallel", "J_meV": 1.0}, {"pair": "Rh–Rh", "distance_Å": 10.04, "neighbours": 16, "spins": "opposed", "J_meV": -0.07}, {"pair": "Rh–Rh", "distance_Å": 10.04, "neighbours": 8, "spins": "parallel", "J_meV": 0.0}]}, "ground_state": {"method": "r²SCAN", "program": "dft", "energy_above_hull_meV_per_atom": 48, "magnetic_order": "antiferromagnetic"}, "notes_on_the_results": {"notes": ["In this calculation it is an insulator, with a gap of 0.16 eV. That is judged on a k-mesh, between whose points so narrow a gap may close. The moment on O (0.16 μB) counts as induced, and not as a spin.", "All of one atom's couplings add up to: Rh +5.28 meV. In such a sum each counts as positive where it favours this order. The model fades them out between 7 and 14 Å, and each sum is of the faded ones, though the chief couplings are given whole. Pairs that the crystal's symmetry relates have different couplings in this order, which no Heisenberg model on a rigid lattice would give. The couplings are therefore averaged, and then add up to: Rh +44.5 meV. In the model, parallel spins lie 65 meV per spin above this order, with the structure held.", "In the model this order is stable against every small turn, so no spiral, canting or other order lies lower. That is for the averaged couplings. With those that were calculated, a small turn lowers this order's energy markedly, so a canted state or another order may lie lower.", "In a classical Monte Carlo (UppASD) it orders at 94 K, against 172 K in mean field. Couplings that oppose this order cancel 42% of those that favour it. The Monte Carlo's figure is sensitive to errors in that share.", "Magnons, by UppASD's linear spin-wave theory without anisotropy: their band is 52 meV wide, and long waves travel at 32 km/s in the fastest direction and 15 in the slowest.", "Since the couplings that were calculated leave this order far from stable, neither its ordering temperatures nor its magnons count as values.", "The remaining notes are on the crystal's structure and ground state.", "The crystal lies 48 meV per atom above another structure of this formula, one from Alexandria in space group P2_1/c.", "Without a U, the gap in r²SCAN of a compound with moments on an open d shell can be several times too narrow.", "The ground state leaves out spin–orbit coupling, which is strong on Rh, and can change or remove the moments, and with them the order and any gap."]}, "run_times": {"this_property": ["r²SCAN single point (20 atoms, 64 k-points, spin-polarised, light settings): 14 s on 4 vCPUs (Intel Xeon).", "r²SCAN single point with exchange couplings (20 atoms, 108 k-points, spin-polarised): 3.1 min on 16 vCPUs (Intel Xeon).", "UppASD, classical Heisenberg Monte Carlo temperature scan with the model's ground state and spin waves (2 spins and 78 couplings per cell, supercells of some thousands of spins): 28 s on 16 vCPUs (Intel Xeon).", "Together these used 59 vCPU-minutes."]}}